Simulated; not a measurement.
{"formula": "YbPd2Si2", "space_group": "I4/mmm", "property": "magnetic moments under pressure", "method": {"name": "r²SCAN, from cells of slightly less and more volume with the shape and atoms relaxed, at 0 K", "program": "dft", "known_error": "In our tests of r²SCAN on three strongly magnetic metals, the net moment's fall with pressure was within 12% of the measured one in two of them, but three times too small in YFe₂, and in 29 crystals whose d ln m/d ln V was 1 or more, another meta-GGA found no magnetic order in half, and typically differed by a factor of two in the rest."}, "notes": ["The values leave out spin–orbit coupling.", "The remaining notes are on the crystal's structure and ground state.", "r²SCAN binds trivalent Yb too weakly, by about 0.6 eV for each Yb atom beyond its usual error, and divalent YbCl₂ by 0.4, in our tests against measurement. It also puts Yb's filled 4f levels too high, which narrows the gap of a compound of divalent Yb or closes it."], "caution": "Some of these results are doubtful; see the notes after them.", "structure": {"cell": {"a": 4.141, "c": 9.893}, "sites": [["Yb", "2a", 0, 0, 0], ["Pd", "4d", 0, 0.5, 0.25], ["Si", "4e", 0, 0, 0.3822]], "relaxed_in": "r²SCAN", "starting_structure": "a calculated one from the Materials Project"}, "values": {"log_moment_slope_with_log_volume": null, "hydrostatic_bulk_modulus_GPa": 125}, "ground_state": {"method": "r²SCAN", "program": "dft", "energy_above_hull_meV_per_atom": 0, "magnetic_order": "ferromagnetic", "kind_of_order_is_decided_in_this_method": false}, "notes_on_the_results": {"notes": ["With 2% less and more volume (steps of 0.02 in ln V), and the shape and atoms relaxed, in the same magnetic order, the pressure changes by +2.61 and −2.38 GPa, which is a bulk modulus of 125 GPa. Each 1% of volume changes a by 0.41% and c by 0.18%.", "The integral of the spin density's size, which is 0.06 μB per atom, changes by −0.41% when squeezed and by −0.78% when stretched. Those make no single slope, as where the spin state changes. The squeezed side alone gives a d ln m/d ln V of 0.20 and the stretched side −0.39, and neither counts as a result.", "The remaining notes are on the crystal's structure and ground state.", "The magnetic order is undecided, since the lowest states are too close to rank with confidence. DFT often gives a metal weak moments that the real one lacks, so this one's may not be real."]}, "run_times": {"this_property": ["r²SCAN relaxation in a fixed cell, 5 runs (5 atoms, 1,125 k-points, spin-polarised): from 35 s (2 steps) to 1.8 min (3 steps) on 16 vCPUs (AMD EPYC), summing to 5.9 min."]}}